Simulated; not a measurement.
{"material": "amorphous SiO₂/largely crystalline HfO₂ with an oxide layer of Ba", "family": "dipole layers between amorphous silica and largely crystalline hafnia", "design": {"dopant": "Ba", "codopant": null, "share": 50}, "added_cations_1e14_per_cm2": {"Ba": 7.26}, "method": "Learned potentials made this structure. NEP89 quenched the two films, and PET-MAD relaxed them, and then, with every mass set to 25 u, melted the middle of the stack at 5000 K, held it at 3200 K for 4.5 ps, cooled it to 1400 K in 9 ps and then to 100 K, and relaxed it. r²SCAN at 500 eV (PAW, Γ point, dipole correction) then relaxed it for up to 12 steps, towards 0.12 eV/Å. Atoms tagged 0 stayed where the potentials put them, and those tagged 2 moved as one body. The undoped stacks' and crystalline oxides' values were calculated beforehand in the DFT code, with the same PAW files. A threshold shift is the vacuum step of a blank, which is the same stack with a layer of HfO₂, less this stack's.", "check_against_measurements": "This method missed its check: for six elements, differences between mean shifts were 0.32 V off, where 0.25 was allowed and predicting no change gives 0.44. That supports a large change's direction, and not its size. The other quantities are unchecked. No measured shift was compared for Ba.", "limits": "There is no silicon channel, gate metal or fixed charge, and the layer was put at the interface by hand. The potentials have no explicit long-range electrostatics. PET-MAD's energies favour large dipoles more than r²SCAN's do, so it probably exaggerates differences between layers. The slab's free faces can set its gap. The melt's height is fixed by an assumed volume for each oxide, which the added thickness mostly repeats.", "note": "This is one small glass. Its step scatters from glass to glass by 0.6 to 1.2 V, depending on the layer, so only the mean of many is a prediction. A state's shares are as the DFT code divides it among the atoms, and another division would give other shares.", "zero_of_the_shifts": "The blank only adds HfO₂ to HfO₂, which should shift nothing, yet its vacuum step lies 0.26 ± 0.05 V from that of the stack with no layer, for an unknown cause. So the zero of these shifts is unsure by about that much, and those from the blank were mostly more negative than the measured ones.", "threshold_shift_of_all_cells_V": {"mean": -1.329, "standard_error": 0.079, "cells": 126, "mean_from_the_stack_with_no_layer": -1.066}, "r2SCAN": {"vacuum_step_hafnia_less_silica_eV": -0.286, "slab_gap_eV": 3.593, "highest_filled_state_shares": {"O": 0.94, "Si": 0.02, "Hf": 0.01, "Ba": 0.04}, "lowest_empty_state_shares": {"O": 0.65, "Si": 0.21, "Hf": 0.01, "Ba": 0.13}, "threshold_shift_V": -1.359, "largest_force_left_eV_per_angstrom": 0.086, "dopants": {"Ba": {"effective_coordination_number": 4.96, "oxygen_bond_angstrom": 2.656, "share_of_its_oxygens_on_Si": 0.54, "share_of_its_oxygens_on_Hf": 0.54}}, "Si_O_Si_bridges": 43, "oxygens_on_one_Si": 10, "O_O_bonds": 0}, "structure_from_the_learned_potentials": {"cell_angstrom": [10.5, 10.5, 30.0], "elements": "O O O O O O Si Si Si O O O Si O Si Si Si Si O O O O O Si O O O Si O O Si O O O Si O O O Si O O Si O O O O O Si Si O Si O O O O O Si O O Si O Si O Si Si Si O O Si O O O O Hf Hf O Hf Hf O O Hf O O O Hf O O O O O O O Hf O Hf O O O O O Hf Hf O O O Hf Hf Hf O Hf O Hf O O O Hf O Hf O O O O O Hf O O O O O Hf O O Hf O Hf O O O Hf O O Hf Hf O O Ba O O Ba Ba O Ba O O Ba Ba Ba O Ba O", "tags": "1100110000001101000110000111010110110110110000010000101110000101010101111222211212222121212221212122212221121111211212122121111222121111111122121111111111111111", "positions_angstrom": [[1.602, 5.934, 14.608], [2.884, 6.294, 11.105], [2.245, 6.961, 6.13], [9.739, 0.756, 5.343], [9.767, 1.527, 9.861], [7.684, 10.21, 9.892], [4.377, 3.445, 6.911], [8.325, 4.834, 6.691], [2.793, 5.748, 7.058], [3.972, 4.904, 6.279], [1.731, 2.239, 8.981], [9.006, 8.667, 5.671], [3.121, 7.856, 11.82], [2.757, 2.051, 15.626], [6.05, 4.673, 8.919], [8.681, 0.69, 10.748], [5.438, 9.182, 6.747], [8.047, 7.608, 6.468], [8.058, 1.578, 7.114], [1.398, 1.12, 11.329], [4.05, 8.195, 10.454], [2.16, 9.079, 7.88], [0.265, 2.458, 6.92], [9.608, 6.411, 8.702], [4.755, 3.789, 8.471], [6.907, 3.836, 10.001], [10.447, 5.732, 12.613], [0.834, 10.08, 11.415], [3.973, 8.956, 6.072], [8.467, 4.224, 11.974], [6.451, 1.424, 6.991], [7.759, 1.765, 11.545], [9.757, 7.228, 14.944], [10.213, 9.863, 7.55], [9.836, 4.851, 11.41], [0.372, 3.674, 10.887], [1.187, 9.284, 5.472], [5.434, 5.982, 9.746], [8.558, 6.199, 15.651], [9.506, 5.06, 7.804], [9.483, 5.952, 10.243], [0.076, 5.869, 14.237], [5.422, 9.258, 8.39], [1.712, 4.614, 7.53], [3.032, 2.526, 6.797], [6.487, 8.022, 6.341], [5.645, 2.652, 6.279], [3.934, 6.674, 9.838], [9.346, 2.083, 6.253], [3.34, 6.514, 8.37], [2.411, 8.58, 6.344], [6.914, 4.845, 7.538], [4.088, 7.664, 13.066], [8.411, 7.38, 8.077], [1.876, 8.966, 12.047], [9.692, 10.298, 11.83], [0.708, 2.195, 10.261], [0.404, 7.352, 8.473], [8.251, 6.157, 5.754], [1.647, 2.975, 7.552], [6.047, 0.08, 6.188], [2.42, 0.426, 15.632], [5.942, 1.275, 8.524], [7.162, 3.326, 11.545], [10.173, 9.781, 5.929], [6.012, 10.426, 9.448], [8.738, 3.546, 5.77], [5.326, 10.451, 10.866], [0.667, 8.96, 8.494], [5.913, 3.44, 12.522], [5.804, 0.835, 17.4], [9.386, 4.91, 14.942], [0.45, 6.608, 18.862], [2.091, 4.401, 23.125], [9.088, 4.395, 23.131], [0.339, 0.259, 22.833], [0.344, 6.984, 24.226], [7.278, 8.092, 20.591], [5.639, 7.024, 20.227], [7.342, 5.51, 22.846], [9.116, 10.417, 18.866], [7.342, 0.261, 22.84], [5.593, 5.841, 24.657], [0.323, 2.981, 22.642], [3.84, 1.731, 24.226], [0.405, 4.07, 19.005], [2.089, 0.591, 24.643], [2.14, 6.875, 20.775], [5.588, 3.029, 24.61], [2.164, 1.623, 20.83], [2.099, 8.284, 24.589], [3.858, 8.233, 22.638], [0.335, 1.733, 24.225], [0.372, 9.233, 18.864], [3.849, 6.986, 24.225], [7.075, 6.615, 15.246], [9.094, 8.282, 24.603], [5.691, 9.447, 21.044], [2.095, 5.844, 24.649], [2.082, 3.031, 24.592], [5.594, 9.646, 23.121], [0.385, 7.995, 20.466], [9.09, 0.586, 24.651], [3.843, 0.261, 22.831], [5.599, 8.283, 24.601], [7.179, 3.034, 20.527], [3.405, 3.238, 17.124], [5.594, 4.395, 23.134], [3.936, 9.707, 19.152], [5.768, 0.196, 19.227], [2.093, 4.182, 20.95], [9.3, 5.29, 19.079], [5.585, 0.586, 24.649], [9.114, 3.898, 20.94], [5.039, 3.913, 16.261], [7.338, 1.732, 24.233], [3.923, 4.276, 19.027], [9.09, 9.645, 23.124], [3.281, 1.866, 18.658], [9.097, 5.839, 24.655], [3.848, 2.982, 22.645], [9.118, 9.357, 20.923], [3.846, 5.508, 22.841], [2.043, 0.241, 19.2], [3.398, 7.063, 18.593], [5.588, 4.144, 21.07], [2.296, 4.866, 17.174], [9.081, 3.029, 24.609], [7.336, 2.979, 22.648], [2.092, 9.65, 23.118], [0.104, 1.268, 19.342], [0.34, 5.507, 22.84], [3.839, 8.055, 20.39], [1.998, 10.456, 17.163], [0.506, 2.806, 20.566], [8.874, 6.774, 20.361], [5.471, 1.731, 20.459], [6.764, 9.9, 13.823], [3.821, 2.894, 20.491], [7.54, 4.151, 18.866], [0.338, 8.232, 22.64], [7.346, 6.986, 24.232], [2.184, 5.462, 19.177], [7.348, 8.23, 22.643], [1.205, 0.021, 14.649], [5.702, 5.847, 17.938], [7.765, 1.33, 19.521], [2.006, 9.394, 20.891], [7.448, 2.525, 16.757], [6.56, 8.292, 12.05], [3.762, 10.124, 15.181], [9.364, 9.973, 14.643], [7.265, 9.201, 18.878], [8.676, 6.018, 17.258], [4.119, 5.121, 13.995], [5.876, 9.174, 16.008], [4.835, 0.962, 13.136], [0.586, 9.499, 9.957], [1.605, 7.811, 16.686], [8.809, 0.232, 16.977]]}, "structure_after_r2SCAN": {"cell_angstrom": [10.5, 10.5, 30.0], "elements": "O O O O O O Si Si Si O O O Si O Si Si Si Si O O O O O Si O O O Si O O Si O O O Si O O O Si O O Si O O O O O Si Si O Si O O O O O Si O O Si O Si O Si Si Si O O Si O O O O Hf Hf O Hf Hf O O Hf O O O Hf O O O O O O O Hf O Hf O O O O O Hf Hf O O O Hf Hf Hf O Hf O Hf O O O Hf O Hf O O O O O Hf O O O O O Hf O O Hf O Hf O O O Hf O O Hf Hf O O Ba O O Ba Ba O Ba O O Ba Ba Ba O Ba O", "tags": "1100110000001101000110000111010110110110110000010000101110000101010101111222211212222121212221212122212221121111211212122121111222121111111122121111111111111111", "positions_angstrom": [[1.619, 6.26, 14.37], [2.902, 6.271, 11.113], [2.245, 6.961, 6.13], [9.739, 0.756, 5.343], [9.749, 1.549, 9.807], [7.696, 10.207, 9.814], [4.377, 3.445, 6.911], [8.325, 4.834, 6.691], [2.793, 5.748, 7.058], [3.972, 4.904, 6.279], [1.731, 2.239, 8.981], [9.006, 8.667, 5.671], [3.104, 7.856, 11.819], [2.859, 2.303, 15.006], [6.05, 4.673, 8.919], [8.673, 0.687, 10.682], [5.438, 9.182, 6.747], [8.047, 7.608, 6.468], [8.058, 1.578, 7.114], [1.391, 1.132, 11.295], [4.009, 8.198, 10.441], [2.16, 9.079, 7.88], [0.265, 2.458, 6.92], [9.608, 6.411, 8.702], [4.755, 3.789, 8.471], [6.973, 3.85, 9.947], [10.526, 5.749, 12.452], [0.834, 10.094, 11.448], [3.973, 8.956, 6.072], [8.533, 4.165, 11.96], [6.451, 1.424, 6.991], [7.737, 1.752, 11.482], [9.754, 7.461, 14.565], [10.213, 9.863, 7.55], [9.855, 4.827, 11.338], [0.404, 3.682, 10.809], [1.187, 9.284, 5.472], [5.428, 5.974, 9.744], [8.572, 6.487, 15.338], [9.506, 5.06, 7.804], [9.422, 5.937, 10.216], [0.105, 6.074, 14.034], [5.422, 9.258, 8.39], [1.712, 4.614, 7.53], [3.032, 2.526, 6.797], [6.487, 8.022, 6.341], [5.645, 2.652, 6.279], [3.93, 6.674, 9.842], [9.346, 2.083, 6.253], [3.34, 6.514, 8.37], [2.411, 8.58, 6.344], [6.914, 4.845, 7.538], [4.076, 7.664, 13.061], [8.411, 7.38, 8.077], [1.842, 8.922, 12.042], [9.662, 10.304, 11.748], [0.694, 2.179, 10.234], [0.404, 7.352, 8.473], [8.251, 6.157, 5.754], [1.647, 2.975, 7.552], [6.047, 0.08, 6.188], [2.294, 0.731, 15.106], [5.942, 1.275, 8.524], [7.206, 3.333, 11.487], [10.173, 9.781, 5.929], [6.027, 10.413, 9.436], [8.738, 3.546, 5.77], [5.341, 10.419, 10.842], [0.667, 8.96, 8.494], [5.949, 3.516, 12.425], [5.974, 0.983, 16.875], [9.437, 5.138, 14.795], [0.63, 6.831, 18.329], [2.302, 4.642, 22.604], [9.299, 4.636, 22.61], [0.55, 0.501, 22.313], [0.555, 7.226, 23.706], [7.484, 8.323, 20.074], [5.843, 7.272, 19.673], [7.553, 5.751, 22.326], [9.322, 10.675, 18.438], [7.553, 0.502, 22.32], [5.804, 6.082, 24.137], [0.534, 3.222, 22.122], [4.051, 1.973, 23.706], [0.601, 4.306, 18.469], [2.3, 0.833, 24.123], [2.358, 7.106, 20.21], [5.798, 3.27, 24.09], [2.369, 1.876, 20.334], [2.31, 8.526, 24.069], [4.069, 8.475, 22.117], [0.546, 1.974, 23.705], [0.576, 9.462, 18.379], [4.06, 7.228, 23.705], [7.109, 6.845, 14.832], [9.305, 8.523, 24.083], [5.881, 9.681, 20.508], [2.306, 6.086, 24.129], [2.293, 3.272, 24.072], [5.805, 9.887, 22.601], [0.583, 8.209, 19.96], [9.301, 0.828, 24.13], [4.054, 0.502, 22.311], [5.81, 8.524, 24.08], [7.378, 3.268, 20.019], [3.573, 3.35, 16.647], [5.804, 4.637, 22.613], [4.126, 9.908, 18.567], [5.982, 0.439, 18.738], [2.297, 4.44, 20.425], [9.482, 5.531, 18.615], [5.796, 0.827, 24.128], [9.322, 4.17, 20.42], [5.214, 3.958, 15.812], [7.549, 1.974, 23.712], [4.08, 4.466, 18.501], [9.3, 9.887, 22.603], [3.534, 2.03, 18.189], [9.308, 6.08, 24.134], [4.059, 3.223, 22.124], [9.316, 9.588, 20.421], [4.057, 5.75, 22.321], [2.218, 0.496, 18.739], [3.594, 7.293, 18.013], [5.799, 4.394, 20.528], [2.546, 5.022, 16.602], [9.292, 3.271, 24.088], [7.547, 3.22, 22.127], [2.303, 9.892, 22.597], [0.289, 1.494, 18.958], [0.551, 5.748, 22.32], [4.041, 8.289, 19.848], [1.928, 10.911, 16.678], [0.713, 3.083, 20.068], [9.102, 7.014, 19.906], [5.672, 1.975, 19.961], [6.688, 10.0, 13.715], [4.025, 3.128, 20.002], [7.774, 4.333, 18.327], [0.549, 8.473, 22.12], [7.557, 7.228, 23.712], [2.368, 5.683, 18.608], [7.559, 8.472, 22.122], [1.065, 0.373, 14.114], [5.871, 5.965, 17.46], [7.928, 1.545, 19.058], [2.228, 9.627, 20.381], [7.624, 2.722, 16.195], [6.53, 8.232, 12.126], [3.54, 10.234, 14.754], [9.215, 10.092, 14.428], [7.484, 9.446, 18.376], [8.67, 6.469, 16.944], [3.865, 5.055, 13.734], [5.548, 9.241, 15.783], [4.862, 1.137, 12.968], [0.63, 9.517, 9.955], [1.771, 8.189, 16.205], [9.083, 0.643, 16.594]]}, "run_times": ["melt and quench of 2 cells with the learned potential PET-MAD, 64 runs (160 atoms): 2,282 to 7,462 s each on 4 vCPUs (AMD EPYC, Intel Xeon).", "r²SCAN relaxation, 126 runs (160 atoms): 100 to 864 s each on 16 vCPUs (AMD EPYC, Intel Xeon).", "HSE06 single point, 4 runs (160 atoms): 441 to 710 s each on 16 vCPUs (AMD EPYC, Intel Xeon)."]}